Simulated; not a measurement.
{"formula": "RhPtBi6", "space_group": "C2/m", "property": "orbital make-up of the electronic states", "method": {"name": "r²SCAN+rVV10, with Löwdin's projections of the states", "program": "our DFT code", "known_error": "In our tests on 61 crystals, our DFT code and VASP agreed within 0.05 eV on a centre and 1 point on a share nine times in ten, but another choice of orbitals often changes a share by 10 to 60% of itself, and typically moves a centre by 0.1 eV, or by 0.3 for an early metal's d and 0.7 for a metal's p."}, "notes": ["Our DFT code projects the states on free atoms' orbitals, made orthogonal by Löwdin's method, and our own script averages over energy, so counts and shares are approximate.", "A shell's centre is the mean energy of the middle 80% of its filled states, over all its element's atoms, and its marks are the means around their 10% and 90% points. Its count includes its share of the bonds, so a formally empty shell has one too.", "Energies are from the Fermi level, and states are counted down to −12 eV, or −17 for Bi 6s and Bi 6p. A shell may have gaps between its marks, so its centre is a mean and needn't be a level. Weight in a distant band can pull a mark far out, and the centre too.", "Densities of states are of both spins, and are converged to about 5%, except beside narrow peaks and in dips. Those at the Fermi level are averaged over about 0.1 eV, so beside a steep edge they take in its tail.", "The rest of the states lies in shells that aren't named, such as most elements' outer s, or in no orbital, as between the atoms. Most metals' empty p shells aren't projected on, so their neighbours' counts and shares take in part of that weight.", "These states are calculated without spin–orbit coupling, which would split Bi 6p and Pt 5d."], "structure": {"cell": {"a": 13.79, "b": 9.754, "c": 9.75, "beta": 135}, "sites": [["Rh", "4e", 0.25, 0.25, 0], ["Pt", "4f", 0.25, 0.25, 0.5], ["Bi", "4i", 0.1563, 0, 0.3121], ["Bi", "4i", 0.1697, 0, 0.012], ["Bi", "8j", 0.0031, 0.343, 0.8403], ["Bi", "8j", 0.1569, 0.1629, 0.6599]], "relaxed_in": "r²SCAN+rVV10", "starting_structure": "a calculated one from the Alexandria database"}, "values": {"filled_shells": {"Rh 4d": {"electrons_per_atom": 8.4, "centre_eV": -2.78, "lower_mark_eV": -4.4, "upper_mark_eV": -1.5}, "Pt 5d": {"electrons_per_atom": 9.0, "centre_eV": -3.91, "lower_mark_eV": -5.1, "upper_mark_eV": -2.4}, "Bi 6s": {"electrons_per_atom": 1.8, "centre_eV": -11.23, "lower_mark_eV": -12.8, "upper_mark_eV": -7.0}, "Bi 6p": {"electrons_per_atom": 3.1, "centre_eV": -3.1, "lower_mark_eV": -6.6, "upper_mark_eV": -1.0}}, "states_at_the_fermi_level_per_eV_per_atom": 0.55, "mean_states_per_eV_per_atom_in_ranges_from_the_fermi_level": {"−1.5 to 0 eV": 0.45, "−0.3 to 0 eV": 0.35, "0 to 0.3 eV": 0.53, "0 to 1.5 eV": 0.46}, "shares_at_the_fermi_level_percent": {"Bi 6p": 55, "Rh 4d": 18, "Bi 6s": 13, "Pt 5d": 10, "the rest": 4}, "states_at_the_fermi_level_per_eV_per_atom_of_its_element": {"Rh 4d": 0.8, "Pt 5d": 0.45, "Bi 6s": 0.096, "Bi 6p": 0.4}}, "ground_state": {"method": "r²SCAN+rVV10", "program": "our DFT code", "energy_above_hull_meV_per_atom": 31, "magnetic_order": "none"}, "notes_on_the_results": {"notes": ["Within 1.5 eV of the Fermi level the density of states, per eV and atom and averaged over about 0.1 eV, is highest (0.87) at the lower end of that range. Within 1.5 eV of the Fermi level it is lowest (0.061) at −0.45 eV."]}, "run_times": {"this_property": ["Our DFT code, r²SCAN+rVV10 single point with density of states (16 atoms, 5×5×5 k-mesh, 10×10×10 k-mesh for the density of states): 3.6 min on 16 vCPUs (Intel Xeon)."]}}